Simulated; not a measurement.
{"subject": "A step of wet etching: the Si–N bond of SiF₂–NH in the ring SiF₂NH(SiH₂NH)₃, attacked in water by water, with 3 further water molecules", "context": "The cluster is a free molecule that stands for one site of silicon nitride, with no lattice to hold it. The etchant is met in rinses and every aqueous bath. Clusters and etchants are crossed systematically, so this needn't be a workable etch, and one step's rate isn't a film's etch rate.", "cluster_smiles": "F[Si:1]1(F)N[SiH2]N[SiH2]N[SiH2][NH:2]1", "etchant_smiles": "[OH2:3]", "numbered_atoms": "1 is the centre, 2 leaves it, and 3 or an atom like it attacks. Protons on N, O, S and halogens are free to move, so the names are of the starting forms.", "total_charge": 0, "method": {"search": "A learned potential (OrbMol-v2), with a correction for the solvent that we fitted to DFT, searched at random for the complexes, intermediates and saddles, with protons passing directly or by way of the other molecules. It kept only paths on which the named etchant breaks the named bond, though a water may bind the centre too, and which leave the cluster's other bonds whole. So an attack by another of the molecules, on another bond or on a capping group may be faster. Most of that search ran on a quicker network that we taught to copy the potential, which then refined the lowest. All structures are closed shells, so no path by way of radicals, or of the solid's own electrons and holes, was searched.", "structures_and_vibrations": "B3LYP-D4 in PySCF, in a C-PCM continuum of water with SMD's radii (but at least 2 Å for metals), then converged the lowest candidates, followed each saddle downhill to both its ends by relaxations in short steps, and gave the vibrations, by differences of its forces. Its basis is def2-SVP on H to F, and def2-TZVP on heavier atoms without the main groups' f functions, with diffuse functions on N, chalcogens and halogens. Every structure, vibration and energy here is from DFT or beyond. ", "energies": "Final energies are single points by PySCF, in the def2-TZVPD basis with density fitting, in SMD's continuum of water at 25 °C, with SMD18's radii for Br and I and at least 2 Å for each metal. Elements past Kr have def2's scalar-relativistic core potentials, and there is no other relativity, no spin–orbit coupling and no counterpoise correction. The second continuum is C-PCM, with 1.2 times the van der Waals radii (1.32 Å for H, and at least 2.4 Å for metals) and no surface tensions. The values in a vacuum are on the same structures. There most ions with two or more negative charges don't bind their last electrons, which only the basis holds in. CCSD(T) is a composite estimate of its basis limit in a vacuum, with ωB97M-V's solvation energy added: Hartree–Fock in quadruple zeta, MP2's correlation extrapolated from triple and quadruple zeta (both by PySCF), and Psi4's DLPNO-CCSD(T) less its local MP2 in triple zeta, with its normal cut-offs, but for a tight one on pairs and looser ones on triples. The bases are jun-cc-pV(n+d)Z for H, B to F and Al to Cl, cc-pwCVnZ for the d block, and aug-cc-pwCVnZ less its highest diffuse shell for the heavier p block, with core potentials from Cu on. The d block's outer cores and the heavier p block's d shells are correlated, and other cores are frozen. On 14 small reactions of ours, the local approximation was 0.014 eV (0.6% of their mean size) from canonical CCSD(T) on average, and at most 0.04 eV (3%), and bound every complex a little too weakly.", "charges_and_bond_orders": "Charges, Wiberg's bond orders (both in intrinsic atomic orbitals) and frontier levels are ωB97M-V's in SMD. Atoms are numbered by their lines in that point's own structure, and angles are in degrees.", "free_energies": "A free energy adds to each method's energy the zero-point and thermal terms of a rigid rotor and harmonic oscillator, with Grimme's free-rotor entropy for soft modes, at 1 mol/L. Each state is the lowest arrangement that was found for it, with no symmetry number or entropy of conformers, so values are for one bond. Changes of conformer and of hydrogen bonds, the moves of protons away from an intermediate's centre or within the reactants' and products' complexes, and a metal's uptake of water are all taken to be fast.", "barriers_and_rates": "The barrier is the largest rise in free energy along the path, from the separate reactants, their complex, or any intermediate that is reached before that rise's top. B3LYP-D4, with estimated thermal terms, judges which minima off the path are so reached. But where such a minimum seemed deep enough to raise the barrier, and its way in lay within about 30 kJ/mol of that top, ωB97M-V at 25 °C settles it for all methods. Every method's barrier is along the path that is lowest by ωB97M-V, which needn't be its own lowest. Rates are Eyring's, with no tunnelling or recrossing. The continuum is that of pure water at 25 °C at every temperature, which is a rough stand-in for a hot or concentrated bath, and its own entropy is counted in the energy. Bringing molecules together costs a gas's entropy here, so a barrier from the separate reactants probably grows too fast with temperature, by roughly 15 kJ/mol in 100 K, and these rates give no reliable activation energy."}, "known_errors": "These calculations missed their check against measurements, in every method. On 31 measured rates of molecules in water, ωB97M-V's barriers are 13 kJ/mol (17%) off on average, which is over a hundredfold in rate. It orders 49 of 53 clearly different pairs of molecules' rates rightly, but its differences are about as far off as the measured ones are large. Against 19 etch rates of Si, Ge and their compounds, each taken as one site's barrier, it's 27 kJ/mol (30%) off, and orders only 16 of 21 clear pairs rightly, so it doesn't predict selectivities. Its 22 activation energies are 30 kJ/mol (51%) too low on average. No molecule tested an oxidation, fluoride's attack on Si, or any bond of Si or Ge but Si–O, and nothing tested HfO₂, ZrO₂, a low-k film or any III–V compound but AlN. For Si–N bonds, ωB97M-V's barriers are 38 kJ/mol (40%) too low on average against six etch rates of silicon nitride, and they wrongly make it faster than silica in dilute HF. In our own tests, three new searches in place of the one, with an earlier and less thorough way of following them up, moved 102 barriers by 4 kJ/mol (6%) on average, 13 of them by over 10, and by at most 26. Converging and vibrating the structures again in a triple-zeta basis on every atom moved 21 smaller cases' barriers by 1.2 kJ/mol (1.4%) on average, and by at most 4. The forces leave out the grid's response. Adding it, on a finer grid, moved 34 structures' free energies by 0.3 kJ/mol on average (0.4% of a typical barrier), and by at most 3.", "separate_reactants": {"about": "The zero of every level is the cluster alone at 1 mol/L, and the etchant together with its waters at 13.8 mol/L, which is pure water's 55.3 shared among such clusters, each in the continuum.", "cluster": {"centre": "Si2", "centre's_charge": 1.96, "centre's_neighbours": [{"atoms": "Si2–N10", "group": "NH(Si), which leaves", "length_ang": 1.69, "bond_order": 0.81, "charge": -1.21, "hydrogen_bonds_accepted": 0}, {"atoms": "Si2–F1", "group": "F", "length_ang": 1.61, "bond_order": 0.64, "charge": -0.58, "hydrogen_bonds_accepted": 0, "angle_from_the_leaving_atom": 113}, {"atoms": "Si2–F3", "group": "F", "length_ang": 1.614, "bond_order": 0.61, "charge": -0.58, "hydrogen_bonds_accepted": 0, "angle_from_the_leaving_atom": 106}, {"atoms": "Si2–N4", "group": "NH(Si)", "length_ang": 1.686, "bond_order": 0.83, "charge": -1.21, "hydrogen_bonds_accepted": 0, "angle_from_the_leaving_atom": 114}], "highest_filled_eV": -9.672, "lowest_empty_eV": 0.841}, "etchant_with_its_waters": {"molecules": "4 H₂O", "highest_filled_eV": -11.552}}, "mechanism": "associative: the centre takes a new group, and the bond breaks afterwards", "lowest_path_found": [{"point": "the reactants' complex", "molecules": "Si₄H₁₀N₄F₂ + 4 H₂O", "free_energy_at_25_C_kJ_per_mol": {"ωB97M-V": 24.2, "PBE0-D3(BJ)": 18.9, "r²SCAN-D4": 19.4, "LC-ωPBE-D3(BJ)": 25.8, "ωB97M-V in C-PCM": 25.8}, "energy_without_thermal_terms_by_ωB97M-V_kJ_per_mol": -30.7, "centre": "Si2", "centre's_charge": 1.95, "centre's_neighbours": [{"atoms": "Si2–N10", "group": "NH(Si), which leaves", "length_ang": 1.684, "bond_order": 0.83, "charge": -1.21, "hydrogen_bonds_accepted": 0}, {"atoms": "Si2–F1", "group": "F", "length_ang": 1.614, "bond_order": 0.63, "charge": -0.58, "hydrogen_bonds_accepted": 0, "angle_from_the_leaving_atom": 113}, {"atoms": "Si2–F3", "group": "F", "length_ang": 1.621, "bond_order": 0.61, "charge": -0.57, "hydrogen_bonds_accepted": 1, "angle_from_the_leaving_atom": 106}, {"atoms": "Si2–N4", "group": "NH(Si)", "length_ang": 1.689, "bond_order": 0.83, "charge": -1.22, "hydrogen_bonds_accepted": 0, "angle_from_the_leaving_atom": 116}]}, {"point": "saddle 1", "what": "Between the two ends of its descents, Si2–O12 forms.", "unstable_mode_per_cm": "87i", "that_mode_mostly_changes": ["Si2–O12"], "free_energy_at_25_C_kJ_per_mol": {"ωB97M-V": 38.8, "PBE0-D3(BJ)": 41.4, "r²SCAN-D4": 37.5, "LC-ωPBE-D3(BJ)": 40.4, "ωB97M-V in C-PCM": 44.4}, "energy_without_thermal_terms_by_ωB97M-V_kJ_per_mol": -15.6, "centre": "Si2", "centre's_charge": 1.92, "centre's_neighbours": [{"atoms": "Si2–N10", "group": "NH(Si), which leaves", "length_ang": 1.706, "bond_order": 0.78, "charge": -1.19, "hydrogen_bonds_accepted": 0}, {"atoms": "Si2–F1", "group": "F", "length_ang": 1.64, "bond_order": 0.57, "charge": -0.6, "hydrogen_bonds_accepted": 0, "angle_from_the_leaving_atom": 100}, {"atoms": "Si2–F3", "group": "F", "length_ang": 1.616, "bond_order": 0.62, "charge": -0.58, "hydrogen_bonds_accepted": 0, "angle_from_the_leaving_atom": 114}, {"atoms": "Si2–N4", "group": "NH(Si)", "length_ang": 1.702, "bond_order": 0.79, "charge": -1.2, "hydrogen_bonds_accepted": 0, "angle_from_the_leaving_atom": 122}, {"atoms": "Si2–O12", "group": "OH₂", "length_ang": 2.445, "bond_order": 0.16, "charge": -0.77, "hydrogen_bonds_accepted": 0, "angle_from_the_leaving_atom": 84}]}, {"point": "intermediate 1", "what": "an adduct", "molecules": "Si₄H₁₂N₄OF₂ + 3 H₂O", "free_energy_at_25_C_kJ_per_mol": {"ωB97M-V": 21.7, "PBE0-D3(BJ)": 26.0, "r²SCAN-D4": 18.6, "LC-ωPBE-D3(BJ)": 21.4, "ωB97M-V in C-PCM": 27.9}, "energy_without_thermal_terms_by_ωB97M-V_kJ_per_mol": -35.8, "centre": "Si2", "centre's_charge": 1.87, "centre's_neighbours": [{"atoms": "Si2–N10", "group": "NH(Si), which leaves", "length_ang": 1.722, "bond_order": 0.77, "charge": -1.19, "hydrogen_bonds_accepted": 0}, {"atoms": "Si2–F1", "group": "F", "length_ang": 1.72, "bond_order": 0.46, "charge": -0.61, "hydrogen_bonds_accepted": 0, "angle_from_the_leaving_atom": 90}, {"atoms": "Si2–F3", "group": "F", "length_ang": 1.64, "bond_order": 0.59, "charge": -0.6, "hydrogen_bonds_accepted": 0, "angle_from_the_leaving_atom": 117}, {"atoms": "Si2–N4", "group": "NH(Si)", "length_ang": 1.724, "bond_order": 0.77, "charge": -1.19, "hydrogen_bonds_accepted": 0, "angle_from_the_leaving_atom": 127}, {"atoms": "Si2–O13", "group": "OH₂", "length_ang": 1.901, "bond_order": 0.4, "charge": -0.72, "hydrogen_bonds_accepted": 0, "angle_from_the_leaving_atom": 89}]}, {"point": "saddle 2", "what": "Between the two ends of its descents, H27 moves from O12 to O11.", "unstable_mode_per_cm": "442i", "that_mode_mostly_changes": ["O11–H27", "O12–H27"], "free_energy_at_25_C_kJ_per_mol": {"ωB97M-V": 37.8, "PBE0-D3(BJ)": 34.8, "r²SCAN-D4": 25.3, "LC-ωPBE-D3(BJ)": 33.4, "ωB97M-V in C-PCM": 45.7}, "energy_without_thermal_terms_by_ωB97M-V_kJ_per_mol": -12.0, "centre": "Si2", "centre's_charge": 1.87, "centre's_neighbours": [{"atoms": "Si2–N10", "group": "NH(Si), which leaves", "length_ang": 1.729, "bond_order": 0.76, "charge": -1.18, "hydrogen_bonds_accepted": 0}, {"atoms": "Si2–F1", "group": "F", "length_ang": 1.72, "bond_order": 0.49, "charge": -0.66, "hydrogen_bonds_accepted": 0, "angle_from_the_leaving_atom": 92}, {"atoms": "Si2–F3", "group": "F", "length_ang": 1.71, "bond_order": 0.47, "charge": -0.64, "hydrogen_bonds_accepted": 0, "angle_from_the_leaving_atom": 92}, {"atoms": "Si2–N4", "group": "NH(Si)", "length_ang": 1.749, "bond_order": 0.71, "charge": -1.17, "hydrogen_bonds_accepted": 1, "angle_from_the_leaving_atom": 124}, {"atoms": "Si2–O12", "group": "OH₂", "length_ang": 1.747, "bond_order": 0.56, "charge": -0.75, "hydrogen_bonds_accepted": 0, "angle_from_the_leaving_atom": 119}], "other_changing_bonds": [{"atoms": "O11–H27", "length_ang": 1.215, "bond_order": 0.41}, {"atoms": "O12–H27", "length_ang": 1.194, "bond_order": 0.42}]}, {"point": "intermediate 2", "what": "an adduct", "molecules": "Si₄H₁₂N₄OF₂ + 3 H₂O", "free_energy_at_25_C_kJ_per_mol": {"ωB97M-V": 17.5, "PBE0-D3(BJ)": 21.2, "r²SCAN-D4": 13.4, "LC-ωPBE-D3(BJ)": 15.5, "ωB97M-V in C-PCM": 26.5}, "energy_without_thermal_terms_by_ωB97M-V_kJ_per_mol": -49.5, "centre": "Si2", "centre's_charge": 1.86, "centre's_neighbours": [{"atoms": "Si2–N10", "group": "NH(Si), which leaves", "length_ang": 1.744, "bond_order": 0.71, "charge": -1.19, "hydrogen_bonds_accepted": 1}, {"atoms": "Si2–F1", "group": "F", "length_ang": 1.794, "bond_order": 0.39, "charge": -0.62, "hydrogen_bonds_accepted": 0, "angle_from_the_leaving_atom": 88}, {"atoms": "Si2–F3", "group": "F", "length_ang": 1.72, "bond_order": 0.47, "charge": -0.62, "hydrogen_bonds_accepted": 1, "angle_from_the_leaving_atom": 93}, {"atoms": "Si2–N4", "group": "NH(Si)", "length_ang": 1.745, "bond_order": 0.71, "charge": -1.18, "hydrogen_bonds_accepted": 0, "angle_from_the_leaving_atom": 121}, {"atoms": "Si2–O12", "group": "OH", "length_ang": 1.675, "bond_order": 0.71, "charge": -0.92, "hydrogen_bonds_accepted": 0, "angle_from_the_leaving_atom": 120}]}, {"point": "saddle 3", "what": "Between the two ends of its descents, H31 moves from O14 to N10.", "unstable_mode_per_cm": "606i", "that_mode_mostly_changes": ["N10–H31", "O14–H31"], "free_energy_at_25_C_kJ_per_mol": {"ωB97M-V": 30.4, "PBE0-D3(BJ)": 25.9, "r²SCAN-D4": 15.0, "LC-ωPBE-D3(BJ)": 25.3, "ωB97M-V in C-PCM": 39.7}, "energy_without_thermal_terms_by_ωB97M-V_kJ_per_mol": -30.1, "centre": "Si2", "centre's_charge": 1.87, "centre's_neighbours": [{"atoms": "Si2–N10", "group": "NH(Si), which leaves", "length_ang": 1.794, "bond_order": 0.62, "charge": -1.11, "hydrogen_bonds_accepted": 1}, {"atoms": "Si2–F1", "group": "F", "length_ang": 1.778, "bond_order": 0.41, "charge": -0.61, "hydrogen_bonds_accepted": 0, "angle_from_the_leaving_atom": 88}, {"atoms": "Si2–F3", "group": "F", "length_ang": 1.724, "bond_order": 0.47, "charge": -0.62, "hydrogen_bonds_accepted": 1, "angle_from_the_leaving_atom": 91}, {"atoms": "Si2–N4", "group": "NH(Si)", "length_ang": 1.725, "bond_order": 0.77, "charge": -1.19, "hydrogen_bonds_accepted": 0, "angle_from_the_leaving_atom": 119}, {"atoms": "Si2–O13", "group": "OH", "length_ang": 1.671, "bond_order": 0.73, "charge": -0.91, "hydrogen_bonds_accepted": 0, "angle_from_the_leaving_atom": 117}], "other_changing_bonds": [{"atoms": "N10–H31", "length_ang": 1.403, "bond_order": 0.33}, {"atoms": "O14–H31", "length_ang": 1.142, "bond_order": 0.5}]}, {"point": "intermediate 3", "what": "an adduct", "molecules": "Si₄H₁₂N₄OF₂ + 3 H₂O", "free_energy_at_25_C_kJ_per_mol": {"ωB97M-V": 3.2, "PBE0-D3(BJ)": 6.0, "r²SCAN-D4": -1.4, "LC-ωPBE-D3(BJ)": 1.0, "ωB97M-V in C-PCM": 10.6}, "energy_without_thermal_terms_by_ωB97M-V_kJ_per_mol": -61.3, "note": "It's the same molecule as intermediate 4, but for its conformer and any protons away from the centre, with a like group named as the one that leaves. So no saddle need be crossed between them.", "centre": "Si2", "centre's_charge": 1.89, "centre's_neighbours": [{"atoms": "Si2–N10", "group": "NH₂(Si), which leaves", "length_ang": 1.859, "bond_order": 0.53, "charge": -0.97, "hydrogen_bonds_accepted": 0}, {"atoms": "Si2–F1", "group": "F", "length_ang": 1.751, "bond_order": 0.43, "charge": -0.61, "hydrogen_bonds_accepted": 0, "angle_from_the_leaving_atom": 88}, {"atoms": "Si2–F3", "group": "F", "length_ang": 1.71, "bond_order": 0.48, "charge": -0.62, "hydrogen_bonds_accepted": 1, "angle_from_the_leaving_atom": 89}, {"atoms": "Si2–N4", "group": "NH(Si)", "length_ang": 1.714, "bond_order": 0.79, "charge": -1.18, "hydrogen_bonds_accepted": 0, "angle_from_the_leaving_atom": 118}, {"atoms": "Si2–O12", "group": "OH", "length_ang": 1.661, "bond_order": 0.75, "charge": -0.9, "hydrogen_bonds_accepted": 0, "angle_from_the_leaving_atom": 114}]}, {"point": "saddle 4", "what": "Between the two ends of its descents, Si2–N10 breaks.", "unstable_mode_per_cm": "140i", "that_mode_mostly_changes": ["Si2–N10"], "free_energy_at_25_C_kJ_per_mol": {"ωB97M-V": 16.7, "PBE0-D3(BJ)": 19.6, "r²SCAN-D4": 12.4, "LC-ωPBE-D3(BJ)": 18.3, "ωB97M-V in C-PCM": 21.6}, "energy_without_thermal_terms_by_ωB97M-V_kJ_per_mol": -37.0, "centre": "Si2", "centre's_charge": 1.94, "centre's_neighbours": [{"atoms": "Si2–N10", "group": "NH₂(Si), which leaves", "length_ang": 2.459, "bond_order": 0.2, "charge": -0.98, "hydrogen_bonds_accepted": 0}, {"atoms": "Si2–F1", "group": "F", "length_ang": 1.647, "bond_order": 0.57, "charge": -0.62, "hydrogen_bonds_accepted": 0, "angle_from_the_leaving_atom": 172}, {"atoms": "Si2–F3", "group": "F", "length_ang": 1.622, "bond_order": 0.61, "charge": -0.58, "hydrogen_bonds_accepted": 0, "angle_from_the_leaving_atom": 77}, {"atoms": "Si2–N4", "group": "NH(Si)", "length_ang": 1.704, "bond_order": 0.79, "charge": -1.2, "hydrogen_bonds_accepted": 0, "angle_from_the_leaving_atom": 87}, {"atoms": "Si2–O13", "group": "OH", "length_ang": 1.631, "bond_order": 0.76, "charge": -0.9, "hydrogen_bonds_accepted": 1, "angle_from_the_leaving_atom": 84}]}, {"point": "the products' complex", "molecules": "Si₄H₁₄N₄O₂F₂ + 2 H₂O", "free_energy_at_25_C_kJ_per_mol": {"ωB97M-V": -22.4, "PBE0-D3(BJ)": -20.7, "r²SCAN-D4": -28.8, "LC-ωPBE-D3(BJ)": -25.0, "ωB97M-V in C-PCM": -12.1}, "energy_without_thermal_terms_by_ωB97M-V_kJ_per_mol": -86.6, "centre": "Si2", "centre's_charge": 1.9, "centre's_neighbours": [{"atoms": "Si2–N10", "group": "NH₃(Si), which leaves", "length_ang": 3.622, "bond_order": 0, "charge": -0.8, "hydrogen_bonds_accepted": 0}, {"atoms": "Si2–F1", "group": "F", "length_ang": 1.699, "bond_order": 0.49, "charge": -0.66, "hydrogen_bonds_accepted": 0}, {"atoms": "Si2–F3", "group": "F", "length_ang": 1.785, "bond_order": 0.42, "charge": -0.63, "hydrogen_bonds_accepted": 1}, {"atoms": "Si2–N4", "group": "NH(Si)", "length_ang": 1.751, "bond_order": 0.7, "charge": -1.19, "hydrogen_bonds_accepted": 1}, {"atoms": "Si2–O11", "group": "OH", "length_ang": 1.688, "bond_order": 0.67, "charge": -0.88, "hydrogen_bonds_accepted": 1}, {"atoms": "Si2–O12", "group": "OH", "length_ang": 1.673, "bond_order": 0.71, "charge": -0.92, "hydrogen_bonds_accepted": 0}]}], "barrier": {"at_25_C_kJ_per_mol": {"ωB97M-V": 38.8, "PBE0-D3(BJ)": 41.4, "r²SCAN-D4": 37.5, "LC-ωPBE-D3(BJ)": 40.4, "ωB97M-V in C-PCM": 45.7}, "range_over_the_methods_kJ_per_mol": 8.2, "that_range_as_percent_of_ωB97M-V's_barrier": 21, "by_ωB97M-V_it_runs": "from the separate reactants to saddle 1", "its_parts_by_ωB97M-V_kJ_per_mol": {"energy_in_a_vacuum": -0.3, "the_continuum": -15.4, "zero_point_energy": 8.1, "thermal_enthalpy": -0.1, "minus_T_times_entropy": 46.5}, "the_same_rise_by_the_structures'_B3LYP-D4_kJ_per_mol": 43.5}, "rates": [{"celsius": 25, "barrier_by_ωB97M-V_kJ_per_mol": 38.8, "log10_of_the_rate_per_second_in_pure_water": {"ωB97M-V": 6.0, "PBE0-D3(BJ)": 5.5, "r²SCAN-D4": 6.2, "LC-ωPBE-D3(BJ)": 5.7, "ωB97M-V in C-PCM": 4.8}}, {"celsius": 80, "barrier_by_ωB97M-V_kJ_per_mol": 48.0, "log10_of_the_rate_per_second_in_pure_water": {"ωB97M-V": 5.8, "PBE0-D3(BJ)": 5.4, "r²SCAN-D4": 6.0, "LC-ωPBE-D3(BJ)": 5.5, "ωB97M-V in C-PCM": 4.6}}, {"celsius": 160, "barrier_by_ωB97M-V_kJ_per_mol": 62.9, "log10_of_the_rate_per_second_in_pure_water": {"ωB97M-V": 5.4, "PBE0-D3(BJ)": 5.3, "r²SCAN-D4": 5.7, "LC-ωPBE-D3(BJ)": 5.4, "ωB97M-V in C-PCM": 4.4}}], "other_minima": [{"point": "intermediate 4", "what": "an adduct", "molecules": "Si₄H₁₂N₄OF₂ + 3 H₂O", "free_energy_at_25_C_kJ_per_mol": {"ωB97M-V": 5.3, "PBE0-D3(BJ)": 10.4, "r²SCAN-D4": 3.5, "LC-ωPBE-D3(BJ)": 3.5, "ωB97M-V in C-PCM": 9.2}, "energy_without_thermal_terms_by_ωB97M-V_kJ_per_mol": -58.6, "note": "It's the same molecule as intermediate 3, but for its conformer and any protons away from the centre, with a like group named as the one that leaves. So no saddle need be crossed between them.", "centre": "Si2", "centre's_charge": 1.89, "centre's_neighbours": [{"atoms": "Si2–N10", "group": "NH(Si), which leaves", "length_ang": 1.714, "bond_order": 0.8, "charge": -1.18, "hydrogen_bonds_accepted": 0}, {"atoms": "Si2–F1", "group": "F", "length_ang": 1.686, "bond_order": 0.52, "charge": -0.64, "hydrogen_bonds_accepted": 0, "angle_from_the_leaving_atom": 94}, {"atoms": "Si2–F3", "group": "F", "length_ang": 1.766, "bond_order": 0.42, "charge": -0.61, "hydrogen_bonds_accepted": 0, "angle_from_the_leaving_atom": 88}, {"atoms": "Si2–N4", "group": "NH₂(Si)", "length_ang": 1.856, "bond_order": 0.53, "charge": -0.98, "hydrogen_bonds_accepted": 0, "angle_from_the_leaving_atom": 119}, {"atoms": "Si2–O14", "group": "OH", "length_ang": 1.671, "bond_order": 0.71, "charge": -0.87, "hydrogen_bonds_accepted": 1, "angle_from_the_leaving_atom": 128}]}], "net_reaction": {"about": "That bond's reaction with the neutral reagent, between separate molecules in the continuum with no explicit water, each at 1 mol/L but for water, which is pure. Against eight measured equilibria, ωB97M-V's net reactions are 28 kJ/mol (109%) too favourable for the four in which HF replaces a borate's OH, and 6 (47%) off on average for the rest.", "smiles": "F[Si]1(F)N[SiH2]N[SiH2]N[SiH2]N1 + O >> N[SiH2]N[SiH2]N[SiH2]N[Si](O)(F)F", "free_energy_at_25_C_kJ_per_mol": {"ωB97M-V": -18.0, "PBE0-D3(BJ)": -22.9, "r²SCAN-D4": -28.4, "LC-ωPBE-D3(BJ)": -18.3, "CCSD(T)": -15.2, "ωB97M-V in C-PCM": -20.2}, "energy_without_thermal_terms_by_ωB97M-V_kJ_per_mol": -51.7}, "other_saddles_or_held_points": {"about": "These are the structures' own B3LYP-D4 energies, with no thermal terms, above the reactants' complex. None is on the paths above.", "list": [{"between": ["intermediate 4", "intermediate 2"], "is_a_saddle": true, "energy_kJ_per_mol": 14.7, "changing_bonds_ang": ["N–H 1.41", "O–H 1.14"]}, {"between": ["intermediate 3", "intermediate 1"], "is_a_saddle": true, "energy_kJ_per_mol": 40.5, "changing_bonds_ang": ["N–H 1.66", "O–H 1.22", "O–H 1.03", "O–H 1.54", "O–H 1.20", "O–H 1.04"]}]}, "starts_in_the_search": 11666, "series": ["SiF₂ in a ring of NH and SiH₂, in which what changes is the ring's size", "SiF₂–NH in the ring SiF₂NH(SiH₂NH)₃ with each etchant"], "structures_ang": {"the separate cluster": ["F -1.476 -1.004 3.142", "Si -0.852 -0.326 1.822", "F -0.128 0.993 2.407", "N -2.122 0.031 0.770", "Si -1.997 0.249 -0.961", "N -0.626 1.196 -1.399", "Si 0.974 0.657 -1.783", "N 2.037 0.453 -0.430", "Si 2.022 -0.828 0.722", "N 0.377 -1.250 1.121", "H -3.028 0.258 1.185", "H -1.827 -1.055 -1.640", "H -3.265 0.894 -1.367", "H -0.692 2.186 -1.148", "H 1.612 1.648 -2.679", "H 0.802 -0.659 -2.440", "H 2.698 1.211 -0.256", "H 2.790 -0.371 1.902", "H 2.599 -2.091 0.201", "H 0.103 -2.193 0.833"], "the reactants' complex": ["F -3.535 1.832 -0.031", "Si -1.992 1.412 0.183", "F -1.213 2.743 -0.316", "N -1.811 1.124 1.837", "Si -0.426 0.616 2.779", "N 0.543 -0.511 1.922", "Si 0.226 -2.170 1.605", "N -0.384 -2.372 -0.019", "Si -1.771 -1.543 -0.665", "N -1.495 0.161 -0.829", "O 1.876 -1.301 -1.609", "O 2.631 0.714 0.143", "O 0.514 0.565 -3.044", "O 1.478 2.596 -1.468", "H -2.579 1.488 2.409", "H -0.979 0.023 4.017", "H 0.435 1.776 3.114", "H 1.307 -0.089 1.374", "H -0.762 -2.599 2.628", "H 1.446 -3.005 1.697", "H -0.267 -3.319 -0.392", "H -2.947 -1.671 0.230", "H -2.048 -2.145 -1.987", "H -0.934 0.432 -1.648", "H 2.256 -0.641 -0.984", "H 1.133 -1.702 -1.106", "H 2.272 1.471 -0.386", "H 3.551 0.942 0.342", "H 0.625 0.498 -4.004", "H 1.039 -0.180 -2.649", "H 0.677 2.912 -1.017", "H 1.137 1.943 -2.126"], "saddle 1": ["F 1.203 -2.877 -0.599", "Si 0.338 -1.767 -1.441", "F 0.721 -2.246 -2.936", "N -1.237 -2.165 -0.935", "Si -1.680 -2.807 0.612", "N -0.759 -2.065 1.873", "Si -0.417 -0.396 2.148", "N 1.231 0.105 1.872", "Si 2.169 -0.071 0.409", "N 1.121 -0.338 -0.938", "O -1.849 1.854 -1.448", "O -0.943 -0.247 -2.865", "O 0.379 3.284 -0.824", "O 0.814 3.004 1.864", "H -2.001 -1.771 -1.482", "H -1.431 -4.264 0.742", "H -3.139 -2.558 0.719", "H -0.323 -2.721 2.525", "H -1.309 0.356 1.242", "H -0.677 -0.043 3.564", "H 1.798 0.082 2.725", "H 3.136 -1.183 0.555", "H 2.916 1.185 0.157", "H 0.780 0.521 -1.370", "H -1.048 2.394 -1.219", "H -2.435 2.459 -1.925", "H -0.429 0.094 -3.612", "H -1.299 0.556 -2.397", "H 1.164 2.945 -1.280", "H 0.583 3.202 0.141", "H 1.001 2.039 1.940", "H 1.619 3.441 2.183"], "intermediate 1": ["F 0.039 1.939 -0.892", "Si -1.113 0.915 -0.131", "F -2.248 2.099 -0.121", "N -0.124 0.820 1.278", "Si 1.491 1.425 1.417", "N 2.656 0.700 0.358", "Si 2.797 0.731 -1.362", "N 1.707 -0.346 -2.197", "Si 0.076 -0.095 -2.763", "N -1.090 -0.139 -1.493", "O -1.350 -2.545 1.046", "O -3.511 0.756 2.882", "O -2.431 -0.201 0.666", "O 1.135 -2.421 -0.091", "H -0.433 0.219 2.040", "H 1.525 2.890 1.206", "H 1.929 1.114 2.801", "H 3.131 -0.100 0.783", "H 4.157 0.254 -1.711", "H 2.610 2.127 -1.816", "H 2.202 -1.063 -2.732", "H -0.015 1.169 -3.531", "H -0.223 -1.231 -3.670", "H -1.689 -0.962 -1.473", "H -1.819 -3.270 0.607", "H -0.458 -2.507 0.611", "H -2.855 1.288 3.361", "H -4.234 1.373 2.688", "H -2.089 -1.134 0.850", "H -2.848 0.153 1.507", "H 1.290 -1.689 -0.730", "H 1.785 -2.269 0.612"], "saddle 2": ["F -0.210 2.786 -0.270", "Si 0.190 1.121 -0.430", "F 0.780 -0.483 -0.490", "N -1.011 0.670 0.758", "Si -1.625 -0.919 1.083", "N -2.102 -1.801 -0.323", "Si -2.614 -1.241 -1.876", "N -1.396 -1.201 -3.100", "Si -0.066 -0.109 -3.306", "N -0.113 1.145 -2.132", "O 3.377 -0.004 1.071", "O 1.784 1.547 0.144", "O 2.085 -0.927 3.121", "O 0.304 1.118 3.321", "H -1.681 1.414 0.958", "H -2.774 -0.679 2.001", "H -0.640 -1.763 1.803", "H -1.845 -2.790 -0.293", "H -3.166 0.115 -1.655", "H -3.663 -2.154 -2.395", "H -1.406 -2.006 -3.732", "H -0.152 0.551 -4.639", "H 1.211 -0.868 -3.283", "H -0.479 2.030 -2.479", "H 1.551 -1.692 2.852", "H 4.166 0.466 1.388", "H 2.592 0.791 0.595", "H 1.926 2.467 0.416", "H 1.427 -0.194 3.257", "H 2.922 -0.406 1.890", "H 0.755 1.976 3.310", "H -0.127 1.044 2.435"], "intermediate 2": ["F -1.881 0.429 0.708", "Si -1.095 -1.137 1.094", "F -0.328 -2.641 1.423", "N -0.950 -1.353 -0.632", "Si -1.578 -0.310 -1.810", "N -0.685 1.302 -1.875", "Si -0.792 2.638 -0.607", "N 0.238 2.362 0.715", "Si 0.033 1.479 2.202", "N 0.105 -0.233 1.980", "O 2.473 -0.599 0.222", "O -2.481 -1.666 1.869", "O 2.009 0.703 -2.095", "O 1.948 -3.335 0.057", "H -0.440 -2.168 -0.969", "H -1.299 -0.871 -3.149", "H -2.997 0.070 -1.696", "H -0.943 1.738 -2.776", "H -2.216 2.793 -0.282", "H -0.284 3.795 -1.374", "H 1.182 2.731 0.582", "H -1.212 1.934 2.861", "H 1.189 1.850 3.056", "H 1.684 -0.391 0.771", "H 2.420 -1.576 0.115", "H 2.211 0.185 -1.268", "H -3.192 -1.010 1.882", "H 2.520 -3.918 0.580", "H 0.347 1.076 -1.995", "H 2.193 0.097 -2.828", "H 0.680 -0.760 2.637", "H 1.140 -3.216 0.599"], "saddle 3": ["F -0.301 1.974 -0.402", "Si -1.493 0.998 0.485", "F -2.652 0.042 1.331", "N -0.282 0.764 1.691", "Si 1.297 1.447 1.649", "N 2.287 0.865 0.326", "Si 2.162 1.186 -1.388", "N 1.016 0.197 -2.223", "Si -0.690 0.299 -2.411", "N -1.536 -0.125 -0.914", "O -2.033 -2.503 2.087", "O 1.885 -1.964 0.549", "O -2.574 2.272 0.469", "O -0.596 -2.350 -0.115", "H -0.506 0.158 2.478", "H 1.252 2.931 1.646", "H 1.998 1.011 2.885", "H 3.266 0.769 0.611", "H 3.498 0.825 -1.926", "H 1.892 2.611 -1.676", "H 1.406 -0.690 -2.548", "H -1.124 1.617 -2.918", "H -1.084 -0.746 -3.388", "H -2.491 -0.455 -1.092", "H -1.105 -2.542 0.732", "H -2.796 -3.101 2.057", "H 2.034 -0.989 0.436", "H 2.513 -2.391 -0.053", "H -2.399 -1.604 1.939", "H -2.236 3.062 0.024", "H -0.988 -1.340 -0.478", "H 0.381 -2.230 0.139"], "intermediate 3": ["F -1.989 0.487 0.360", "Si -1.173 -0.772 1.264", "F -0.302 -1.919 2.187", "N -0.870 -1.583 -0.215", "Si -1.445 -1.103 -1.771", "N -0.721 0.379 -2.348", "Si -0.907 2.016 -1.784", "N 0.071 2.394 -0.402", "Si -0.187 2.253 1.278", "N 0.036 0.526 1.822", "O 2.560 -0.217 0.864", "O -2.478 -0.947 2.276", "O 2.106 -0.212 -1.852", "O 2.239 -2.860 1.722", "H -0.301 -2.426 -0.177", "H -1.037 -2.155 -2.734", "H -2.924 -1.000 -1.778", "H -0.542 0.346 -3.356", "H -2.310 2.362 -1.476", "H -0.414 2.860 -2.898", "H 1.029 2.661 -0.641", "H -1.510 2.689 1.748", "H 0.893 2.978 1.980", "H 0.999 0.226 1.496", "H 2.573 -1.171 1.103", "H 2.430 -0.201 -0.115", "H -3.237 -0.391 2.050", "H 1.296 -2.660 1.886", "H 1.161 0.028 -2.001", "H 2.613 0.448 -2.347", "H 0.106 0.484 2.848", "H 2.236 -3.519 1.011"], "saddle 4": ["F 0.913 0.843 2.794", "Si 0.546 0.813 1.188", "F 0.458 2.427 1.042", "N -0.880 -0.116 1.269", "Si -1.801 -1.090 0.176", "N -3.037 -0.136 -0.563", "Si -3.583 1.436 -0.098", "N -2.331 2.584 -0.414", "Si -1.102 2.388 -1.597", "N 0.073 1.121 -1.206", "O 3.505 -1.569 2.116", "O 2.121 -1.405 -1.472", "O 1.947 0.181 0.642", "O 3.500 -3.281 -0.038", "H -1.128 -0.302 2.244", "H -2.369 -2.198 0.985", "H -0.942 -1.679 -0.882", "H -3.593 -0.601 -1.283", "H -4.808 1.679 -0.900", "H -3.923 1.556 1.342", "H -2.139 3.261 0.325", "H -1.743 2.028 -2.884", "H -0.332 3.644 -1.716", "H -0.105 0.234 -1.684", "H 2.996 -1.901 2.871", "H 2.925 -0.891 1.696", "H 2.618 -2.147 -1.041", "H 1.244 -1.768 -1.671", "H 1.015 1.399 -1.491", "H 1.971 -0.350 -0.206", "H 4.413 -3.425 -0.328", "H 3.571 -2.735 0.785"], "the products' complex": ["F 3.255 1.267 -1.014", "Si 2.359 -0.176 -0.992", "F 1.387 -1.673 -1.002", "N 1.663 0.195 0.571", "Si 1.231 -0.973 1.784", "N -0.408 -1.525 1.715", "Si -1.808 -0.933 2.523", "N -2.786 0.115 1.528", "Si -2.288 1.528 0.719", "N -1.002 1.082 -0.498", "O 1.585 0.317 -2.410", "O 3.760 -1.079 -1.136", "O 0.217 2.690 -2.555", "O -1.263 -1.496 -1.720", "H 2.004 1.074 0.963", "H 1.385 -0.290 3.090", "H 2.122 -2.154 1.714", "H -0.598 -2.188 0.959", "H -1.310 -0.161 3.684", "H -2.706 -2.036 2.933", "H -3.662 -0.295 1.195", "H -3.385 2.137 -0.052", "H -1.591 2.472 1.613", "H -0.763 1.824 -1.191", "H -0.355 -1.715 -1.423", "H 0.958 -0.324 -2.774", "H -1.253 0.221 -1.035", "H -0.092 0.838 -0.039", "H 0.755 3.430 -2.237", "H 3.605 -2.033 -1.167", "H 0.827 1.913 -2.565", "H -1.845 -2.053 -1.181"], "intermediate 4": ["F -0.565 2.124 1.305", "Si -0.192 1.251 -0.089", "F 0.146 0.242 -1.498", "N -0.767 -0.306 0.741", "Si -1.088 -1.768 -0.295", "N 0.372 -2.524 -0.760", "Si 1.766 -2.016 -1.665", "N 2.752 -0.823 -0.871", "Si 2.698 0.914 -1.022", "N 1.475 1.646 -0.044", "O 1.743 -1.136 1.978", "O -3.261 0.197 2.074", "O -3.872 2.194 0.287", "O -1.406 2.035 -0.930", "H -1.608 -0.100 1.326", "H -1.973 -1.319 -1.382", "H -1.808 -2.703 0.597", "H 0.521 -3.412 -0.275", "H 2.606 -3.233 -1.787", "H 1.361 -1.547 -3.006", "H 3.668 -1.178 -0.587", "H 2.535 1.290 -2.446", "H 4.004 1.419 -0.532", "H -3.544 0.954 1.502", "H 2.167 -0.457 2.525", "H 2.158 -1.036 1.095", "H -0.012 -0.568 1.411", "H -3.183 0.571 2.964", "H -2.998 2.222 -0.171", "H -3.980 3.074 0.679", "H 1.788 2.232 0.729", "H -1.503 1.760 -1.854"]}, "run_times": ["search by a learned potential (OrbMol-v2) plus a model of solvation (32 atoms): 840 s on 32 vCPUs (Intel Xeon).", "convergence of saddles, with the descents to their ends, by B3LYP-D4 in C-PCM water, in PySCF, 6 runs (32 atoms): 718 to 1,598 s each on 16 vCPUs (AMD EPYC, Intel Xeon).", "relaxation of the lowest candidates by B3LYP-D4 in C-PCM water, in PySCF, 6 runs (32 atoms): 545 to 769 s each on 16 vCPUs (AMD EPYC, Intel Xeon).", "vibrations by B3LYP-D4 in C-PCM water, in PySCF, 10 runs (32 atoms): 767 to 1,248 s each on 32 vCPUs (AMD EPYC, Intel Xeon).", "def2-TZVPD single points in PySCF, in four functionals in SMD water, and in ωB97M-V also in C-PCM and a vacuum, 12 runs (32 atoms): 754 to 1,349 s each on 8 vCPUs (AMD EPYC, Intel Xeon).", "search by a learned potential (OrbMol-v2) plus a model of solvation, 3 runs (12 to 23 atoms): 161 to 307 s each on 16 vCPUs (AMD EPYC, Intel Xeon).", "relaxation of the lowest candidates by B3LYP-D4 in C-PCM water, in PySCF, 2 runs (20 to 23 atoms): 271 to 405 s each on 8 vCPUs (AMD EPYC).", "vibrations by B3LYP-D4 in C-PCM water, in PySCF, 2 runs (20 to 23 atoms): 502 to 797 s each on 16 vCPUs (AMD EPYC, Intel Xeon).", "relaxation of the lowest candidates by B3LYP-D4 in C-PCM water, in PySCF, 2 runs (3 to 12 atoms): 17 to 133 s each on 4 vCPUs (AMD EPYC).", "vibrations by B3LYP-D4 in C-PCM water, in PySCF, 2 runs (3 to 12 atoms): 7 to 235 s each on 4 vCPUs (AMD EPYC, Intel Xeon).", "search by a learned potential (OrbMol-v2) plus a model of solvation (3 atoms): 10 s on 4 vCPUs (AMD EPYC).", "def2-TZVPD single points in PySCF, in four functionals in SMD water, and in ωB97M-V also in C-PCM and a vacuum, 4 runs (3 to 23 atoms): 18 to 755 s each on 4 vCPUs (AMD EPYC, Intel Xeon)."]}